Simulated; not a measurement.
{"formula": "BaAs2", "space_group": "Pc", "property": "point defect", "of": {"defect": "N on As's site", "site": ["As", "2a", 0.898, 0.3467, 0.7138]}, "method": {"name": "r²SCAN+rVV10 supercell at one k-point, searched from several starting structures in PBEsol, corrected for its size, and set against HSE06's band edges", "program": "VASP 6.6.1, with our DFT code for the band edges and the permittivity, and pydefect 0.10.1 for the correction", "known_error": "This sort of defect wasn't checked systematically, but donors' levels deeper than 0.1 eV were 0.4 eV from measured ones on average, and anion vacancies' 0.6 eV; formation energies were 0.5 eV off for Schottky and Frenkel pairs, nearly all in halides, and a like calculation of neutral oxygen vacancies was 0.8 eV off."}, "notes": ["N₂ is taken as no richer than at 1000 K and 1 bar, and all else is at 0 K.", "An electron that might trap itself beside it wasn't sought. Only the nearest neighbours are listed, so longer bonds may be left out."], "caution": "The crystal's structure or ground state is in some doubt; see the notes after the results.", "values": {"host_band_gap_eV": 0.82, "stable_charges": [0], "transition_levels": [], "formation_energy_with_fermi_level_at_valence_band_top_eV": {"0": 1.97, "-2": 3.96}, "formation_energy_with_fermi_level_in_mid_gap_eV": 1.97, "growth_for_these_energies": {"favours_the_defect": "most", "chemical_potentials_from_elements_at_0_K_eV": {"N": -1.03, "As": -0.22}, "in_equilibrium_with": ["N₂ gas at 1000 K and 1 bar", "solid Ba₃As₄ (structure by analogy)"]}}, "structure": {"cell": {"a": 6.58, "b": 12.606, "c": 8.099, "beta": 127.96}, "sites": [["Ba", "2a", 0, 0.0771, 0], ["Ba", "2a", 0.2791, 0.2741, 0.5697], ["Ba", "2a", 0.5516, 0.4163, 0.2027], ["As", "2a", 0.1051, 0.4885, 0.2394], ["As", "2a", 0.4305, 0.0777, 0.9055], ["As", "2a", 0.5727, 0.1083, 0.4622], ["As", "2a", 0.7189, 0.155, 0.2526], ["As", "2a", 0.8529, 0.3439, 1.0026], ["As", "2a", 0.898, 0.3467, 0.7138]], "relaxed_in": "r²SCAN+rVV10", "starting_structure": "a measured one from the Crystallography Open Database"}, "ground_state": {"method": "r²SCAN+rVV10", "program": "our DFT code", "energy_above_hull_meV_per_atom": 0, "magnetic_order": "none"}, "notes_on_the_results": {"notes": ["Charges from +2 to −2 were calculated, in a supercell of 54 atoms whose images lie 10.4 Å apart. There, at one mean-value k-point, away from Γ, VASP relaxed 18 defect structures with PBEsol, and then, with r²SCAN+rVV10, the best at each charge that the defect held. A relaxation stops, often at its first step in the second functional, once it is predicted to gain under 4 meV more in the first or 8 meV in the second, and that gain is counted. One that runs out of steps may have up to 50 meV left. The size correction (after Kumagai and Oba) uses a static permittivity of 16 to 22 by axis. Of three sites it is on the one that is lowest at a charge of 0, by 0.15 and 0.23 eV in PBEsol. Its other charges were started only there, and on another site its levels may differ. Of the six sites that As has, only three were calculated.", "Aligned by the mean electrostatic potential, HSE06's valence-band top lies 0.19 eV below r²SCAN+rVV10's, and its conduction-band bottom 0.13 eV above r²SCAN+rVV10's, whose gap is 0.50 eV with the supercell's settings. Unless it is said below, a deep level stays put while those edges move, so its depth changes by that edge's shift.", "The defect is neutral at every Fermi level, with no level in the gap. No negative state was found to be stable in the gap (though the crossing (0/−2) lies only 0.17 eV inside the conduction band).", "At a charge of 0, it has 2 As at 1.89 Å, where As had 2 As at 2.42 to 2.53 Å, and lies 1.2 Å off the site, and one As atom has moved 0.7 Å towards the defect's site.", "At a charge of −2 it or the atoms near it can rearrange, but the best such structure that was found misses being stable by 0.34 eV where it comes nearest: it has 1 As at 1.81 Å, where As had 2 As at 2.42 to 2.53 Å (of which 1 As is now 3.41 Å away), and lies 1.4 Å off the site, and one As atom has moved 0.7 Å towards the defect's site.", "The remaining notes are on the crystal's structure and ground state.", "At its size, the gap in r²SCAN+rVV10 is typically 20 to 40% too narrow, by our tests, and can be under half the real one."]}, "run_times": {"this_property": ["Our DFT code, r²SCAN single point (18 atoms, 18 k-points): 29 s on 4 vCPUs (AMD EPYC).", "Our DFT code, r²SCAN single point (18 atoms, 80 k-points): 26 s on 16 vCPUs (AMD EPYC).", "Our DFT code, r²SCAN single point with band energies, 2 runs (18 atoms, 48 k-points): 47 s (bands at 21 k-points) and 56 s (bands at 108 k-points) on 16 vCPUs (AMD EPYC).", "Our DFT code, r²SCAN single point with band energies (18 atoms, 40 k-points, bands at 4 k-points): 43 s on 4 vCPUs (AMD EPYC).", "Our DFT code, HSE06 single point with band energies (18 atoms, 32 k-points, bands at 5 k-points): 5.3 min on 32 vCPUs (AMD EPYC).", "Our DFT code, r²SCAN DFPT Γ-point phonons, permittivity and Born charges with their ground state (18 atoms, 80 k-points, 196-point k-mesh for the density and further k-points of its own for the field's response): 11 min on 16 vCPUs (AMD EPYC).", "pydefect, finite-size charge corrections, 15 runs: 2 to 3 s each on 4 vCPUs (AMD EPYC), summing to 33 s.", "Its runs, timed or not, include those on the perfect crystal, and any on an element, but not those behind its hull of competing phases."]}}